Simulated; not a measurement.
{"formula": "Rb4P2S6·6H2O", "space_group": "P2_1/c", "property": "band gap under pressure", "method": {"name": "r²SCAN, from cells of slightly less and more volume with the shape and atoms relaxed, at 0 K", "program": "dft", "known_error": "In our tests of r²SCAN on nine mostly stiff crystals without moments, the gap's dE/d ln V was on average 1.0 eV from the measured one and its dE/dP 7 meV per GPa, though a soft crystal's error per GPa can be many times that."}, "notes": ["The remaining notes are on the crystal's structure and ground state.", "The gap in r²SCAN is typically 20 to 30% too narrow, by our tests."], "values": {"gap_slope_with_pressure_meV_per_GPa": 137, "gap_slope_with_log_volume_eV": -2.33, "least_direct_gap_slope_with_log_volume_eV": -2.4, "hydrostatic_bulk_modulus_GPa": 17.0}, "structure": {"cell": {"a": 9.101, "b": 12.833, "c": 9.164, "beta": 114.94}, "sites": [["Rb", "4e", 0.1077, 0.1881, 0.1766], ["Rb", "4e", 0.3516, 0.6343, 0.8984], ["H", "4e", 0.2214, 0.5507, 0.4722], ["H", "4e", 0.3734, 0.6238, 0.5455], ["H", "4e", 0.3956, 0.0304, 0.1647], ["H", "4e", 0.3796, 0.1553, 0.8321], ["H", "4e", 0.4121, 0.158, 0.0141], ["H", "4e", 0.4565, 0.605, 0.2532], ["P", "4e", 0.1127, 0.5007, 0.1179], ["O", "4e", 0.2951, 0.5848, 0.5718], ["O", "4e", 0.4253, 0.1023, 0.2036], ["O", "4e", 0.4432, 0.1904, 0.9345], ["S", "4e", 0.0466, 0.0585, 0.7867], ["S", "4e", 0.1819, 0.652, 0.1584], ["S", "4e", 0.2728, 0.0914, 0.5773]], "relaxed_in": "r²SCAN", "starting_structure": "a calculated one from the Materials Project"}, "ground_state": {"method": "r²SCAN", "program": "dft", "energy_above_hull_meV_per_atom": 6, "band_gap_eV": 3.83, "magnetic_order": "none"}, "notes_on_the_results": {"notes": ["With 2% less and more volume (steps of 0.02 in ln V), and the shape and atoms relaxed, the pressure changes by +0.36 and −0.32 GPa, which is a bulk modulus of 17.0 GPa. Each 1% of volume changes a by 0.24%, b by 0.41% and c by 0.34%, and the angles too.", "The r²SCAN gap changes by +47 meV when squeezed and by −46 meV when stretched, so dE/d ln V is −2.33 eV and dE/dP is 136.7 meV per GPa.", "The least direct gap changes by +48 meV when squeezed and by −47 meV when stretched, so its dE/d ln V is −2.40 eV and its dE/dP is 140.7 meV per GPa."]}, "run_times": {"this_property": ["r²SCAN relaxation in a fixed cell, 9 runs (60 atoms, 48 k-points): from 44 s (3 steps) to 1.7 min (7 steps) on 16 vCPUs (AMD EPYC), summing to 11 min.", "r²SCAN single point with band energies, 3 runs (60 atoms, 12 k-points, bands at 25 k-points): 20 to 23 s each on 16 vCPUs (AMD EPYC), summing to 66 s.", "Together these used 3.2 vCPU-hours."]}}